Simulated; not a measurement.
{"formula": "TmTiO3Cl", "space_group": "C2/m", "property": "orbital make-up of the electronic states", "method": {"name": "r²SCAN, with Löwdin's projections of the states", "program": "our DFT code", "known_error": "In our tests on 61 crystals, our DFT code and VASP agreed within 0.05 eV on a centre and 1 point on a share nine times in ten, but another choice of orbitals often changes a share by 10 to 60% of itself, and typically moves a centre by 0.1 eV, or by 0.3 for an early metal's d and 0.7 for a metal's p."}, "notes": ["Our DFT code projects the states on free atoms' orbitals, made orthogonal by Löwdin's method, and our own script averages over energy, so counts and shares are approximate.", "A shell's centre is the mean energy of the middle 80% of its filled states, over all its element's atoms, and its marks are the means around their 10% and 90% points. Its count includes its share of the bonds, so a formally empty shell has one too.", "What a shell has below the lowest energy that is counted, as in the 2s bands of N, O and F, is left out, so its count can be short.", "Energies are from the valence-band top, and states are counted down to −12 eV. A shell may have gaps between its marks, so its centre is a mean and needn't be a level. Weight in a distant band can pull a mark far out, and the centre too.", "The shares of the highest filled and the lowest empty state are means over any states that are degenerate with them. Those within 0.3 eV can differ, since a flatter band nearby can outweigh that state.", "The rest of the states lies in shells that aren't named, such as most elements' outer s, or in no orbital, as between the atoms. Most metals' empty p shells aren't projected on, so their neighbours' counts and shares take in part of that weight.", "The d shell of Tm is wide enough to take in part of the neighbours' states, so its weight in the filled states can be too high.", "The remaining notes are on the crystal's structure and ground state.", "Tm is calculated as trivalent, with its 4f electrons held in the core, so their moment and levels are left out. Its PAW file is pslibrary's, regenerated with an added f projector that was set by agreement with VASP.", "Tm's empty 4f level may really lie below the conduction band, and narrow the gap.", "The gap in r²SCAN is usually too narrow, unless a real 4f level lies inside it."], "values": {"filled_shells": {"Tm 5d": {"electrons_per_atom": 1.2, "centre_eV": -2.34, "lower_mark_eV": -3.6, "upper_mark_eV": -0.7}, "Ti 3d": {"electrons_per_atom": 1.9, "centre_eV": -2.83, "lower_mark_eV": -3.9, "upper_mark_eV": -1.1}, "O 2p": {"electrons_per_atom": 4.9, "centre_eV": -1.92, "lower_mark_eV": -3.7, "upper_mark_eV": -0.4}, "Cl 3p": {"electrons_per_atom": 5.4, "centre_eV": -1.57, "lower_mark_eV": -3.0, "upper_mark_eV": -0.4}}, "shares_within_0.3_eV_of_the_valence_band_top_percent": {"O 2p": 76, "Cl 3p": 20, "Tm 5d": 2, "Ti 3d": 1, "the rest": 2}, "shares_within_0.3_eV_of_the_conduction_band_bottom_percent": {"Ti 3d": 88, "O 2p": 9, "Tm 5d": 1, "the rest": 2}, "shares_of_the_highest_filled_state_percent": {"O 2p": 61, "Cl 3p": 36, "Ti 3d": 1, "Tm 5d": 1, "the rest": 1}, "shares_of_the_lowest_empty_state_percent": {"Ti 3d": 88, "O 2p": 8, "Tm 5d": 3}}, "structure": {"cell": {"a": 9.768, "b": 3.846, "c": 9.646, "beta": 106.69}, "sites": [["Tm", "4i", 0.2241, 0, 0.204], ["Ti", "4i", 0.3822, 0, 0.5726], ["O", "4i", 0.1688, 0, 0.4328], ["O", "4i", 0.3485, 0, 0.7529], ["O", "4i", 0.4217, 0, 0.3736], ["Cl", "4i", 0.1136, 0, 0.9053]], "relaxed_in": "r²SCAN", "starting_structure": "a calculated one from the Materials Project"}, "ground_state": {"method": "r²SCAN", "program": "our DFT code", "energy_above_hull_meV_per_atom": 0, "magnetic_order_without_4f_moments": "none"}, "run_times": {"this_property": ["Our DFT code, r²SCAN single point with density of states (12 atoms, 147 k-points, 1,536-point k-mesh for the density of states): 47 s on 16 vCPUs (Intel Xeon)."]}}